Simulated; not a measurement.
{"material": "amorphous SiO₂/largely crystalline HfO₂ with an oxide layer of 50% Dy and 50% W", "family": "dipole layers between amorphous silica and largely crystalline hafnia", "design": {"dopant": "Dy", "codopant": "W", "share": 50}, "added_cations_1e14_per_cm2": {"Dy": 3.63, "W": 3.63}, "method": "Learned potentials made this structure. NEP89 quenched the two films, and PET-MAD relaxed them, and then, with every mass set to 25 u, melted the middle of the stack at 5000 K, held it at 3200 K for 4.5 ps, cooled it to 1400 K in 9 ps and then to 100 K, and relaxed it. r²SCAN in our DFT code at 500 eV (PAW, Γ point, dipole correction) then relaxed it for up to 12 steps, towards 0.12 eV/Å. Atoms tagged 0 stayed where the potentials put them, and those tagged 2 moved as one body. The undoped stacks' and crystalline oxides' values were calculated beforehand in our DFT code, with the same PAW files. A threshold shift is the vacuum step of a blank, which is the same stack with a layer of HfO₂, less this stack's. The learned potential is poor for open 4f shells, so it melted Y in place of Dy, and only the DFT relaxation tells the two apart. There Dy is trivalent, with its 4f electrons held in the core, so their levels are left out of the gap.", "check_against_measurements": "This method missed its check: for six elements, differences between mean shifts were 0.32 V off, where 0.25 was allowed and predicting no change gives 0.44. That supports a large change's direction, and not its size. The other quantities are unchecked. Measured with Dy alone, in other stacks: about −0.25 V from a 1 nm cap, of which an unknown share reached the interface (Van Elshocht et al., Journal of Vacuum Science and Technology B 27, 209, 2009). No measured shift was compared for W.", "limits": "There is no silicon channel, gate metal or fixed charge, and the layer was put at the interface by hand. The potentials have no explicit long-range electrostatics. PET-MAD's energies favour large dipoles more than r²SCAN's do, so it probably exaggerates differences between layers. The slab's free faces can set its gap. The melt's height is fixed by an assumed volume for each oxide, which the added thickness mostly repeats.", "note": "This is one small glass. Its step scatters from glass to glass by 0.6 to 1.2 V, depending on the layer, so only the mean of many is a prediction. A state's shares are as our DFT code divides it among the atoms, and another division would give other shares.", "caution": "Some of these results are doubtful; see the notes after them.", "zero_of_the_shifts": "The blank only adds HfO₂ to HfO₂, which should shift nothing, yet its vacuum step lies 0.26 ± 0.05 V from that of the stack with no layer, for an unknown cause. So the zero of these shifts is unsure by about that much, and those from the blank were mostly more negative than the measured ones.", "threshold_shift_of_all_cells_V": {"mean": -0.297, "standard_error": 0.073, "cells": 128, "mean_from_the_stack_with_no_layer": -0.032}, "r2SCAN": {"vacuum_step_hafnia_less_silica_eV": -1.887, "slab_gap_eV": 2.943, "highest_filled_state_shares": {"Si": 0.03, "O": 0.95, "Hf": 0.0, "W": 0.0, "Dy": 0.01}, "lowest_empty_state_shares": {"Si": 0.0, "O": 0.37, "Hf": 0.06, "W": 0.56, "Dy": 0.01}, "threshold_shift_V": 0.286, "largest_force_left_eV_per_angstrom": 0.085, "dopants": {"Dy": {"effective_coordination_number": 5.47, "oxygen_bond_angstrom": 2.263, "share_of_its_oxygens_on_Si": 0.21, "share_of_its_oxygens_on_Hf": 0.53}, "W": {"effective_coordination_number": 5.03, "oxygen_bond_angstrom": 1.871, "share_of_its_oxygens_on_Si": 0.05, "share_of_its_oxygens_on_Hf": 0.73}}, "Si_O_Si_bridges": 45, "oxygens_on_one_Si": 6, "O_O_bonds": 0}, "structure_from_the_learned_potentials": {"cell_angstrom": [10.5, 10.5, 30.0], "elements": "Si Si Si Si O Si O O O O O O O O Si O Si O O O O Si Si O Si O Si Si O Si O Si O O Si O O Si Si O Si O O O Si O Si O O O O O O O O Si O O O Si O O O O O O Si O O O Si O O O O Hf Hf Hf O O Hf O Hf O Hf O O Hf O O Hf Hf O O Hf Hf O O Hf Hf O O O O Hf O O Hf O Hf O O Hf O O O O O O O Hf O O O O Hf Hf O O O O O Hf Hf O O O O O O O O Hf Hf O O O O W W O O Dy Dy O O O O W W Dy O Dy O O O O O O O", "tags": "10110101010010101001100110010000001010010001110011011111001011010101111012222222211112211112212111111122111221212121221211121121221112221212222211111111111111111111111111", "positions_angstrom": [[5.391, 10.133, 11.783], [0.029, 0.477, 6.238], [3.87, 2.13, 11.831], [1.902, 2.358, 9.836], [0.359, 4.674, 5.598], [9.477, 2.689, 10.962], [9.82, 3.483, 7.62], [9.199, 1.288, 11.727], [0.684, 6.24, 7.808], [6.925, 0.15, 11.738], [0.181, 1.954, 5.586], [3.672, 9.9, 7.89], [0.083, 7.629, 9.966], [10.15, 7.222, 5.609], [4.299, 3.912, 9.532], [7.643, 7.976, 5.687], [10.322, 6.229, 9.175], [6.54, 6.491, 7.485], [8.519, 3.264, 5.318], [4.678, 10.139, 10.319], [1.442, 9.055, 11.935], [5.299, 6.483, 8.497], [2.772, 0.63, 7.288], [4.61, 0.886, 12.562], [8.464, 10.357, 11.442], [7.267, 3.893, 7.54], [9.726, 9.904, 8.758], [2.1, 3.971, 13.658], [4.418, 3.445, 7.989], [9.18, 8.419, 6.114], [9.658, 9.838, 5.438], [4.358, 3.107, 6.418], [4.987, 6.878, 5.406], [2.139, 1.494, 8.516], [10.468, 5.213, 11.911], [1.559, 10.446, 6.446], [8.32, 7.701, 14.433], [0.732, 6.16, 6.178], [6.57, 6.749, 5.897], [5.204, 7.972, 9.101], [3.713, 6.039, 6.069], [9.44, 8.628, 7.733], [3.912, 6.239, 7.673], [2.67, 3.812, 9.757], [4.045, 9.094, 9.261], [5.174, 5.298, 9.633], [8.556, 4.02, 8.495], [9.779, 0.637, 7.682], [5.38, 8.744, 12.537], [0.334, 5.226, 10.339], [2.232, 6.563, 5.676], [0.355, 2.518, 10.158], [4.821, 2.928, 10.75], [9.089, 9.172, 12.373], [8.379, 3.132, 9.841], [9.489, 7.89, 13.328], [7.074, 5.351, 5.247], [8.817, 5.601, 8.818], [9.564, 3.86, 12.095], [9.993, 3.36, 6.009], [9.687, 6.525, 12.44], [2.567, 1.535, 11.072], [3.708, 4.437, 5.721], [0.645, 9.976, 9.53], [3.584, 1.677, 6.33], [1.371, 5.021, 12.685], [7.146, 3.866, 5.915], [0.801, 3.068, 14.24], [2.698, 8.343, 9.76], [8.563, 10.003, 9.86], [1.251, 8.724, 10.388], [5.812, 2.971, 5.685], [0.622, 8.163, 20.56], [0.658, 6.668, 24.7], [7.661, 6.667, 24.693], [4.16, 0.048, 23.223], [5.91, 2.713, 24.323], [7.66, 0.05, 23.224], [5.91, 4.184, 22.931], [9.412, 6.712, 22.738], [9.409, 2.712, 24.33], [0.01, 0.368, 14.853], [4.087, 9.363, 19.36], [3.887, 10.09, 17.377], [2.39, 1.438, 20.67], [5.911, 6.711, 22.738], [9.411, 4.184, 22.939], [2.517, 5.293, 16.679], [4.236, 5.682, 17.583], [9.565, 8.076, 18.709], [6.178, 6.212, 17.23], [7.661, 5.298, 23.22], [7.656, 3.86, 24.751], [2.572, 3.637, 17.691], [0.66, 5.3, 23.226], [5.971, 1.439, 20.441], [0.69, 0.35, 21.259], [7.784, 0.504, 20.97], [6.951, 1.518, 16.734], [3.932, 4.393, 19.225], [2.234, 10.472, 19.276], [2.205, 5.427, 19.254], [2.407, 1.464, 22.741], [2.409, 9.436, 22.939], [7.482, 8.987, 18.631], [4.072, 5.472, 21.033], [4.187, 0.225, 21.041], [0.658, 0.05, 23.226], [5.912, 1.461, 22.74], [5.881, 6.819, 20.636], [2.406, 6.715, 22.742], [0.561, 5.677, 21.136], [4.16, 5.299, 23.222], [6.535, 2.431, 18.596], [4.162, 6.665, 24.696], [2.65, 0.948, 15.091], [9.409, 9.435, 22.934], [4.161, 3.858, 24.749], [4.168, 7.986, 20.845], [5.911, 9.433, 22.934], [9.603, 1.392, 20.582], [10.137, 0.098, 19.08], [7.605, 8.012, 20.483], [0.659, 1.418, 24.701], [0.903, 2.678, 20.26], [9.403, 6.84, 20.574], [2.41, 2.712, 24.326], [0.288, 2.318, 16.967], [7.658, 9.109, 24.751], [0.657, 9.11, 24.752], [7.959, 0.052, 17.5], [7.112, 3.136, 20.816], [2.3, 6.856, 20.643], [2.409, 7.963, 24.327], [4.161, 9.107, 24.75], [0.66, 3.861, 24.753], [4.997, 1.947, 16.273], [7.66, 1.418, 24.7], [5.657, 7.801, 18.711], [4.159, 1.416, 24.695], [2.41, 4.185, 22.937], [9.409, 1.464, 22.744], [5.91, 7.961, 24.323], [9.409, 7.962, 24.324], [4.069, 2.591, 20.113], [5.907, 10.316, 19.182], [7.621, 7.671, 17.096], [7.386, 4.544, 17.483], [10.256, 2.023, 15.343], [0.761, 9.174, 18.854], [9.146, 5.369, 19.148], [0.584, 5.741, 16.876], [1.829, 9.603, 13.946], [9.761, 7.479, 16.358], [0.782, 8.992, 17.079], [2.772, 4.761, 14.856], [3.268, 3.128, 12.956], [2.446, 8.068, 18.906], [7.65, 4.113, 19.351], [4.183, 0.324, 15.803], [0.438, 4.067, 18.647], [8.456, 2.268, 15.476], [6.141, 8.388, 14.498], [0.282, 8.073, 14.332], [5.628, 6.589, 15.462], [6.12, 10.426, 15.519], [5.921, 5.177, 19.34], [9.064, 2.852, 19.168], [3.902, 9.245, 14.785], [7.678, 5.539, 21.051]]}, "structure_after_r2SCAN": {"cell_angstrom": [10.5, 10.5, 30.0], "elements": "Si Si Si Si O Si O O O O O O O O Si O Si O O O O Si Si O Si O Si Si O Si O Si O O Si O O Si Si O Si O O O Si O Si O O O O O O O O Si O O O Si O O O O O O Si O O O Si O O O O Hf Hf Hf O O Hf O Hf O Hf O O Hf O O Hf Hf O O Hf Hf O O Hf Hf O O O O Hf O O Hf O Hf O O Hf O O O O O O O Hf O O O O Hf Hf O O O O O Hf Hf O O O O O O O O Hf Hf O O O O W W O O Dy Dy O O O O W W Dy O Dy O O O O O O O", "tags": "10110101010010101001100110010000001010010001110011011111001011010101111012222222211112211112212111111122111221212121221211121121221112221212222211111111111111111111111111", "positions_angstrom": [[5.36, 10.151, 11.77], [0.029, 0.477, 6.238], [3.846, 2.148, 11.85], [1.894, 2.363, 9.832], [0.359, 4.674, 5.598], [9.459, 2.669, 10.952], [9.82, 3.483, 7.62], [9.18, 1.27, 11.723], [0.684, 6.24, 7.808], [6.899, 0.145, 11.718], [0.181, 1.954, 5.586], [3.672, 9.9, 7.89], [0.078, 7.614, 9.963], [10.15, 7.222, 5.609], [4.29, 3.916, 9.529], [7.643, 7.976, 5.687], [10.32, 6.22, 9.169], [6.54, 6.491, 7.485], [8.519, 3.264, 5.318], [4.651, 10.159, 10.309], [1.404, 9.011, 11.932], [5.299, 6.483, 8.497], [2.772, 0.63, 7.288], [4.606, 0.906, 12.563], [8.436, 10.346, 11.429], [7.267, 3.893, 7.54], [9.726, 9.904, 8.758], [2.03, 3.953, 13.662], [4.418, 3.445, 7.989], [9.18, 8.419, 6.114], [9.658, 9.838, 5.438], [4.358, 3.107, 6.418], [4.987, 6.878, 5.406], [2.139, 1.494, 8.516], [10.421, 5.191, 11.891], [1.559, 10.446, 6.446], [8.202, 7.66, 14.381], [0.732, 6.16, 6.178], [6.57, 6.749, 5.897], [5.199, 7.974, 9.103], [3.713, 6.039, 6.069], [9.44, 8.628, 7.733], [3.912, 6.239, 7.673], [2.658, 3.819, 9.743], [4.037, 9.094, 9.259], [5.171, 5.299, 9.631], [8.556, 4.02, 8.495], [9.779, 0.637, 7.682], [5.324, 8.754, 12.506], [0.319, 5.207, 10.329], [2.232, 6.563, 5.676], [0.347, 2.509, 10.167], [4.795, 2.952, 10.772], [9.044, 9.156, 12.363], [8.369, 3.112, 9.827], [9.396, 7.852, 13.303], [7.074, 5.351, 5.247], [8.817, 5.601, 8.818], [9.516, 3.844, 12.082], [9.993, 3.36, 6.009], [9.63, 6.499, 12.415], [2.554, 1.551, 11.077], [3.708, 4.437, 5.721], [0.641, 9.966, 9.535], [3.584, 1.677, 6.33], [1.32, 4.995, 12.67], [7.146, 3.866, 5.915], [0.736, 3.035, 14.231], [2.697, 8.338, 9.762], [8.553, 9.995, 9.85], [1.243, 8.706, 10.377], [5.812, 2.971, 5.685], [0.412, 8.153, 20.524], [0.452, 6.664, 24.654], [7.456, 6.664, 24.647], [3.955, 0.045, 23.176], [5.704, 2.71, 24.277], [7.455, 0.047, 23.178], [5.704, 4.18, 22.884], [9.207, 6.709, 22.691], [9.204, 2.709, 24.283], [-0.043, 0.325, 14.87], [3.892, 9.345, 19.328], [3.727, 9.998, 17.338], [2.194, 1.429, 20.622], [5.706, 6.708, 22.691], [9.205, 4.181, 22.893], [2.326, 5.312, 16.67], [4.048, 5.695, 17.568], [9.349, 8.067, 18.691], [5.989, 6.178, 17.172], [7.455, 5.295, 23.174], [7.451, 3.857, 24.704], [2.393, 3.643, 17.652], [0.455, 5.297, 23.179], [5.783, 1.416, 20.39], [0.49, 0.335, 21.206], [7.596, 0.48, 20.926], [6.831, 1.493, 16.672], [3.742, 4.376, 19.177], [2.041, 10.469, 19.222], [2.009, 5.424, 19.204], [2.201, 1.461, 22.694], [2.204, 9.433, 22.893], [7.278, 8.955, 18.598], [3.862, 5.454, 20.983], [3.979, 0.218, 21.0], [0.453, 0.047, 23.18], [5.706, 1.458, 22.694], [5.68, 6.79, 20.587], [2.201, 6.712, 22.696], [0.352, 5.658, 21.079], [3.955, 5.296, 23.175], [6.379, 2.372, 18.56], [3.956, 6.662, 24.649], [2.585, 0.882, 15.018], [9.204, 9.432, 22.888], [3.955, 3.855, 24.702], [3.972, 7.967, 20.815], [5.705, 9.43, 22.887], [9.407, 1.388, 20.536], [9.941, 0.107, 19.022], [7.398, 7.986, 20.45], [0.454, 1.415, 24.654], [0.706, 2.674, 20.242], [9.191, 6.82, 20.53], [2.204, 2.709, 24.28], [0.162, 2.318, 16.938], [7.453, 9.106, 24.704], [0.451, 9.107, 24.705], [7.781, 0.033, 17.48], [6.959, 3.098, 20.778], [2.104, 6.84, 20.598], [2.203, 7.96, 24.281], [3.955, 9.104, 24.703], [0.455, 3.858, 24.707], [4.864, 1.866, 16.277], [7.455, 1.415, 24.653], [5.468, 7.762, 18.679], [3.954, 1.413, 24.648], [2.205, 4.182, 22.89], [9.204, 1.46, 22.697], [5.705, 7.958, 24.277], [9.204, 7.959, 24.277], [3.88, 2.574, 20.059], [5.72, 10.271, 19.173], [7.419, 7.656, 17.04], [7.171, 4.489, 17.43], [10.162, 1.987, 15.309], [0.558, 9.174, 18.844], [8.934, 5.349, 19.092], [0.378, 5.731, 16.846], [1.731, 9.523, 13.945], [9.572, 7.449, 16.333], [0.584, 8.951, 17.076], [2.654, 4.79, 14.859], [3.225, 3.117, 12.995], [2.24, 8.06, 18.886], [7.469, 4.075, 19.296], [4.079, 0.244, 15.773], [0.262, 4.055, 18.615], [8.356, 2.214, 15.411], [6.023, 8.319, 14.461], [0.165, 8.025, 14.34], [5.482, 6.494, 15.393], [6.005, 10.377, 15.461], [5.734, 5.125, 19.311], [8.891, 2.834, 19.1], [3.797, 9.142, 14.776], [7.485, 5.518, 21.012]]}, "notes_on_the_results": {"known_limit": "Where our DFT code holds a lanthanide's 4f shell in the core, it uses pslibrary's PAW files with an added f projector. That projector was set by agreement with VASP, so a repeat in VASP isn't wholly independent. "}, "run_times": ["melt and quench of 2 cells with the learned potential PET-MAD, 64 runs (170 atoms): 2,054 to 5,430 s each on 4 vCPUs (AMD EPYC, Intel Xeon).", "r²SCAN relaxation in our DFT code, 128 runs (170 atoms): 115 to 960 s each on 16 vCPUs (AMD EPYC, Intel Xeon).", "HSE06 single point in our DFT code, 4 runs (170 atoms): 704 to 1,156 s each on 16 vCPUs (AMD EPYC, Intel Xeon)."]}